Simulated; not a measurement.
{"formula": "Ba2MgSnTe5", "space_group": "Cmc2_1", "property": "spin–orbit splittings at the band edges", "method": {"name": "r²SCAN with spin–orbit coupling", "program": "dft", "known_error": "In our tests on 11 semiconductors with no atom heavier than tellurium, r²SCAN's split-off energies were typically 5% under the measured ones (in Carrier and Wei, arXiv:cond-mat/0403409), while its gaps are usually too narrow, and its spin splittings have had only one test against measurement (Sakano et al., arXiv:1205.3005)."}, "notes": ["The bands, and so the gap, were made self-consistent with spin–orbit coupling, with no atom moved."], "caution": "The crystal's structure or ground state is in some doubt; see the notes after the results.", "values": {"r²SCAN_gap_without_the_coupling_eV": 0.1, "r²SCAN_gap_with_the_coupling_eV": 0.0}, "structure": {"cell": {"a": 4.453, "b": 21.295, "c": 13.623}, "sites": [["Ba", "4a", 0, 0.1249, 0], ["Ba", "4a", 0, 0.1272, 0.3769], ["Mg", "4a", 0, 0.2284, 0.7241], ["Sn", "4a", 0, 0.4329, 0.1375], ["Te", "4a", 0, 0.0356, 0.7571], ["Te", "4a", 0, 0.2913, 0.3568], ["Te", "4a", 0, 0.3113, 0.0696], ["Te", "4a", 0, 0.3566, 0.6895], ["Te", "4a", 0, 0.4959, 0.9615]], "relaxed_in": "r²SCAN+rVV10", "starting_structure": "a calculated one from the Alexandria database"}, "ground_state": {"method": "r²SCAN+rVV10", "program": "dft", "energy_above_hull_meV_per_atom": 38, "magnetic_order": "none"}, "notes_on_the_results": {"notes": ["With the coupling any gap is under 0.05 eV in this functional, so there are no band edges to tell of.", "HSE06 with the coupling keeps a gap, of 0.19 eV.", "The remaining notes are on the crystal's structure and ground state.", "In r²SCAN+rVV10, a gap as narrow as this crystal's is often half the real one, or less.", "Spin–orbit coupling takes the ground state's density of states at the Fermi level from 0.00 to 0.04 per eV per atom."]}, "run_times": {"this_property": ["r²SCAN single point (18 atoms, 20 k-points): 25 s on 4 vCPUs (AMD EPYC).", "r²SCAN single point (18 atoms, 81 k-points): 16 s on 16 vCPUs (AMD EPYC).", "r²SCAN single point with band energies, 2 runs (18 atoms, 40 k-points): 15 s (bands at 18 k-points) and 45 s (bands at 67 k-points) on 16 vCPUs (AMD EPYC).", "r²SCAN+SOC single point with band energies (18 atoms, 24 k-points, with a search for the band edges over many further k-points): 3.9 min on 16 vCPUs (AMD EPYC).", "Together these used 85 vCPU-minutes."]}}